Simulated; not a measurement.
{"formula": "Cs2NaBiF6", "space_group": "Fm-3m", "property": "electric field gradients and quadrupole couplings", "method": {"name": "r²SCAN", "program": "dft", "known_error": "In our tests on 74 crystals, 83 quadrupole couplings of various elements lay typically 10% from the measured ones, and within 25% four times in five, though small ones can be far off."}, "notes": ["The gradients are for atoms at rest. Vzz is the tensor's principal value of largest size.", "Spin–orbit coupling is left out, which can move the gradients at and beside Bi. In our tests it moved some heavy elements' by next to nothing, and Bi's in Bi₂Se₃ by over half.", "The remaining notes are on the crystal's structure and ground state.", "Without spin–orbit coupling, the gap in r²SCAN of a compound of Pb, Bi or Po can be far wider than the real one, as it is in PbTe and Bi₂Te₃.", "With spin–orbit coupling a gap in r²SCAN is usually too narrow, so it needn't be nearer the real one than the gap without."], "values": {"sites": {"Cs": {"Vzz_1e21_V_per_m2": 0.0}, "Na": {"Vzz_1e21_V_per_m2": 0.0}, "Bi": {"Vzz_1e21_V_per_m2": 0.0}, "F": {"Vzz_1e21_V_per_m2": 4.56, "asymmetry": 0.0, "Vzz_axis": "along ⟨100⟩ (along its bonds to Bi and Na)"}}}, "structure": {"cell": {"a": 9.154}, "sites": [["Cs", "8c", 0.25, 0.25, 0.25], ["Na", "4a", 0, 0, 0], ["Bi", "4b", 0.5, 0.5, 0.5], ["F", "24e", 0.2524, 0, 0]], "relaxed_in": "r²SCAN", "starting_structure": "a measured one from the Crystallography Open Database"}, "ground_state": {"method": "r²SCAN", "program": "dft", "energy_above_hull_meV_per_atom": 0, "magnetic_order": "none"}, "notes_on_the_results": {"notes": ["Among the atoms of F, Vzz lies along 3 different directions.", "By Löwdin's projections, F's p orbital along the axis of Vzz holds 1.83 electrons, and the two across it 1.91 each on average. These counts move charge from anions to cations, so they compare only between sites with like neighbours, and to about 0.03 electron. In our tests an imbalance of under 0.2 electron followed the gradient poorly."]}, "run_times": {"this_property": ["r²SCAN single point with electric field gradients (10 atoms, 6×6×6 k-mesh): 6 s on 4 vCPUs (AMD EPYC).", "r²SCAN single point (10 atoms, 6×6×6 k-mesh): 6 s on 4 vCPUs (AMD EPYC).", "Together these used 48 vCPU-seconds."]}}